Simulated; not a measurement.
{"formula": "SiAt4O12", "space_group": "P-1", "property": "electric field gradients and quadrupole couplings", "method": {"name": "r²SCAN", "program": "dft", "known_error": "In our tests on 74 crystals, 83 quadrupole couplings of various elements lay typically 10% from the measured ones, and within 25% four times in five, though small ones can be far off."}, "notes": ["The gradients are for atoms at rest. Vzz is the tensor's principal value of largest size. A coupling is the size of eQVzz/h, for the isotope's tabulated quadrupole moment Q (Stone, IAEA, INDC(NDS)-0833, 2021). A site's number counts its element's sites in the structure's order.", "Spin–orbit coupling is left out, which can move the gradients at and beside At. In our tests it moved some heavy elements' by next to nothing, and Bi's in Bi₂Se₃ by over half.", "We haven't compared a gradient at At1 and At2 with measurement, so the known error doesn't cover it.", "The remaining notes are on the crystal's structure and ground state.", "Nearly all the compounds of At from which the hull is built are copies of like elements' compounds, so a missing competing phase is likelier than usual.", "Spin–orbit coupling, left out unless a result names it, is strong in At. In our r²SCAN tests it raised four astatides' formation energies by 0.2 eV per At atom, lowered KAtF₄'s by as much, and narrowed the astatides' gaps by up to 0.9 eV.", "The gap in r²SCAN is typically 20 to 30% too narrow, by our tests.", "With spin–orbit coupling a gap in r²SCAN is usually too narrow, so it needn't be nearer the real one than the gap without."], "caution": "Some of these results are doubtful; see the notes after them.", "structure": {"cell": {"a": 4.955, "b": 6.085, "c": 7.97, "alpha": 87.79, "beta": 87.39, "gamma": 89.38}, "sites": [["Si", "1a", 0, 0, 0], ["At", "2i", 0.0119, 0.7129, 0.3285], ["At", "2i", 0.4912, 0.7847, 0.7346], ["O", "2i", 0.1787, 0.0426, 0.1875], ["O", "2i", 0.1792, 0.5729, 0.6132], ["O", "2i", 0.1614, 0.2248, 0.8864], ["O", "2i", 0.2638, 0.8119, 0.9388], ["O", "2i", 0.2745, 0.1195, 0.5499], ["O", "2i", 0.3422, 0.4887, 0.2033]], "relaxed_in": "r²SCAN", "starting_structure": "a guess, made by putting other elements into another crystal's structure, with its cell estimated from like compounds, by learned potentials and a fit to DFT's volumes"}, "values": {"sites": {"Si": {"Vzz_1e21_V_per_m2": -1.24, "asymmetry": 0.61}, "At1": {"Vzz_1e21_V_per_m2": -69.0, "asymmetry": 0.41}, "At2": {"Vzz_1e21_V_per_m2": 73.1, "asymmetry": 0.86}, "O1": {"Vzz_1e21_V_per_m2": -9.46, "asymmetry": 0.99, "isotope": "17O", "quadrupole_coupling_size_MHz": 5.86, "highest_NQR_line_MHz": 1.55}, "O2": {"Vzz_1e21_V_per_m2": 12.8, "asymmetry": 0.62, "Vzz_axis": "towards a neighbouring At", "isotope": "17O", "quadrupole_coupling_size_MHz": 7.92, "highest_NQR_line_MHz": 2.23}, "O3": {"Vzz_1e21_V_per_m2": 14.4, "asymmetry": 0.49, "Vzz_axis": "at 56° to its shortest bond (to Si)", "isotope": "17O", "quadrupole_coupling_size_MHz": 8.9, "highest_NQR_line_MHz": 2.56}, "O4": {"Vzz_1e21_V_per_m2": 13.8, "asymmetry": 0.28, "Vzz_axis": "towards a neighbouring At", "isotope": "17O", "quadrupole_coupling_size_MHz": 8.51, "highest_NQR_line_MHz": 2.52}, "O5": {"Vzz_1e21_V_per_m2": 10.2, "asymmetry": 0.34, "Vzz_axis": "towards a neighbouring At", "isotope": "17O", "quadrupole_coupling_size_MHz": 6.34, "highest_NQR_line_MHz": 1.86}, "O6": {"Vzz_1e21_V_per_m2": 15.0, "asymmetry": 0.29, "Vzz_axis": "towards a neighbouring At", "isotope": "17O", "quadrupole_coupling_size_MHz": 9.31, "highest_NQR_line_MHz": 2.75}}}, "ground_state": {"method": "r²SCAN", "program": "dft", "energy_above_hull_meV_per_atom": 100, "magnetic_order": "none"}, "notes_on_the_results": {"notes": ["By Löwdin's projections, O3's p orbital along the axis of Vzz holds 1.40 electrons, and the two across it 1.80 each on average; O4's p orbital along the axis of Vzz holds 1.42 electrons, and the two across it 1.80 each on average; O6's p orbital along the axis of Vzz holds 1.39 electrons, and the two across it 1.80 each on average. These counts move charge from anions to cations, so they compare only between sites with like neighbours, and to about 0.03 electron. In our tests such counts followed large changes of a gradient, but not always those of about 10%.", "Where the asymmetry is near 1, Vzz's sign and axis say little."]}, "run_times": {"this_property": ["r²SCAN single point with electric field gradients (17 atoms, 160 k-points): 18 s on 16 vCPUs (Intel Xeon).", "r²SCAN single point (17 atoms, 160 k-points): 25 s on 16 vCPUs (Intel Xeon).", "Together these used 11 vCPU-minutes."]}}